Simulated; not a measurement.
{"formula": "Ba3GaAs", "space_group": "C2/m", "property": "Bader charges", "method": {"name": "r²SCAN+rVV10, with Bader's analysis of the density", "program": "our DFT code", "known_error": "In our tests on over 100 crystals, our DFT code's and VASP's mean charges of an element differed by 0.01 e in the median, and by about 0.3 e at most, in perchlorates, where our DFT code's match a calculation with all the electrons."}, "notes": ["Sites are numbered by element in the order of the structure's list, and are given only where an element's atoms differ by 0.05 e or more.", "A Bader charge is not an oxidation state: in a salt it's usually smaller, and in an alloy it also counts how the atoms share the space.", "Our own script averages the atoms' charges, and gives any maximum of the density on a bond between two like atoms of a non-metal or metalloid to those atoms.", "Electrons between the atoms, as in an electride, count as an atom's unless the density has a maximum there."], "caution": "The crystal's structure or ground state is in some doubt; see the notes after the results.", "values": {"mean_charges_e": {"Ba": 1.02, "Ga": -1.2, "As": -1.84}, "charges_of_unlike_sites_e": {"Ba1": 1.13, "Ba2": 1.16, "Ba3": 0.75}, "mean_basin_volumes_Å3": {"Ba": 35.3, "Ga": 37.2, "As": 44.1}}, "structure": {"cell": {"a": 17.664, "b": 4.509, "c": 9.414, "beta": 93.5}, "sites": [["Ba", "4i", 0.0509, 0, 0.1595], ["Ba", "4i", 0.2381, 0, 0.8244], ["Ba", "4i", 0.3983, 0, 0.4174], ["Ga", "4i", 0.2148, 0, 0.4437], ["As", "4i", 0.3902, 0, 0.0688]], "relaxed_in": "r²SCAN+rVV10", "starting_structure": "a calculated one from the Alexandria database"}, "ground_state": {"method": "r²SCAN+rVV10", "program": "our DFT code", "energy_above_hull_meV_per_atom": 84, "magnetic_order": "ferrimagnetic"}, "notes_on_the_results": {"notes": ["The remaining notes are on the crystal's structure and ground state.", "DFT often gives a metal weak moments that the real one lacks, so this one's may not be real."]}, "run_times": {"this_property": ["Our DFT code, r²SCAN+rVV10 single point with Bader charges (10 atoms, 270 k-points, spin-polarised): 85 s on 16 vCPUs (AMD EPYC)."]}}